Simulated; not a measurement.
{"subject": "A step of wet etching: the Si–Si bond of SiHF–Si on an edge of a ten-atom cage cut from silicon and capped with H, as on a (100) face, attacked in water by HF₂⁻ with NH₄⁺, with 3 further water molecules", "context": "The cluster is a free molecule that stands for one site of silicon, with no lattice to hold it. The etchant is met in buffered HF. Clusters and etchants are crossed systematically, so this needn't be a workable etch, and one step's rate isn't a film's etch rate.", "cluster_smiles": "F[SiH:1]1[SiH]2[SiH2][SiH]3[SiH2][SiH]([SiH2]2)[SiH2][SiH:2]1[SiH2]3", "etchant_smiles": "[F-:3].F.[NH4+]", "numbered_atoms": "1 is the centre, 2 leaves it, and 3 or an atom like it attacks. Protons on N, O, S and halogens are free to move, so the names are of the starting forms.", "total_charge": 0, "method": {"search": "A learned potential (OrbMol-v2), with a correction for the solvent that we fitted to DFT, searched at random for the complexes, intermediates and saddles, with protons passing directly or by way of the other molecules. It kept only paths on which the named etchant breaks the named bond, though a water may bind the centre too, and which leave the cluster's other bonds whole. So an attack by another of the molecules, on another bond or on a capping group may be faster. Most of that search ran on a quicker network that we taught to copy the potential, which then refined the lowest. All structures are closed shells, so no path by way of radicals, or of the solid's own electrons and holes, was searched.", "structures_and_vibrations": "B3LYP-D4 in PySCF, in a C-PCM continuum of water with SMD's radii (but at least 2 Å for metals), then converged the lowest candidates, followed each saddle downhill to both its ends by relaxations in short steps, and gave the vibrations, by differences of its forces. Its basis is def2-SVP on H to F, and def2-TZVP on heavier atoms without the main groups' f functions, with diffuse functions on N, chalcogens and halogens. Every structure, vibration and energy here is from DFT or beyond. ", "energies": "Final energies are single points by PySCF, in the def2-TZVPD basis with density fitting, in SMD's continuum of water at 25 °C, with SMD18's radii for Br and I and at least 2 Å for each metal. Elements past Kr have def2's scalar-relativistic core potentials, and there is no other relativity, no spin–orbit coupling and no counterpoise correction. The second continuum is C-PCM, with 1.2 times the van der Waals radii (1.32 Å for H, and at least 2.4 Å for metals) and no surface tensions. The values in a vacuum are on the same structures. There most ions with two or more negative charges don't bind their last electrons, which only the basis holds in. CCSD(T) is a composite estimate of its basis limit in a vacuum, with ωB97M-V's solvation energy added: Hartree–Fock in quadruple zeta, MP2's correlation extrapolated from triple and quadruple zeta (both by PySCF), and Psi4's DLPNO-CCSD(T) less its local MP2 in triple zeta, with its normal cut-offs, but for a tight one on pairs and looser ones on triples. The bases are jun-cc-pV(n+d)Z for H, B to F and Al to Cl, cc-pwCVnZ for the d block, and aug-cc-pwCVnZ less its highest diffuse shell for the heavier p block, with core potentials from Cu on. The d block's outer cores and the heavier p block's d shells are correlated, and other cores are frozen. On 14 small reactions of ours, the local approximation was 0.014 eV (0.6% of their mean size) from canonical CCSD(T) on average, and at most 0.04 eV (3%), and bound every complex a little too weakly.", "charges_and_bond_orders": "Charges, Wiberg's bond orders (both in intrinsic atomic orbitals) and frontier levels are ωB97M-V's in SMD. Atoms are numbered by their lines in that point's own structure, and angles are in degrees.", "free_energies": "A free energy adds to each method's energy the zero-point and thermal terms of a rigid rotor and harmonic oscillator, with Grimme's free-rotor entropy for soft modes, at 1 mol/L. Each state is the lowest arrangement that was found for it, with no symmetry number or entropy of conformers, so values are for one bond. Changes of conformer and of hydrogen bonds, the moves of protons away from an intermediate's centre or within the reactants' and products' complexes, and a metal's uptake of water are all taken to be fast.", "barriers_and_rates": "The barrier is the largest rise in free energy along the path, from the separate reactants, their complex, or any intermediate that is reached before that rise's top. B3LYP-D4, with estimated thermal terms, judges which minima off the path are so reached. But where such a minimum seemed deep enough to raise the barrier, and its way in lay within about 30 kJ/mol of that top, ωB97M-V at 25 °C settles it for all methods. Every method's barrier is along the path that is lowest by ωB97M-V, which needn't be its own lowest. Rates are Eyring's, with no tunnelling or recrossing. The continuum is that of pure water at 25 °C at every temperature, which is a rough stand-in for a hot or concentrated bath, and its own entropy is counted in the energy. Bringing molecules together costs a gas's entropy here, so a barrier from the separate reactants probably grows too fast with temperature, by roughly 15 kJ/mol in 100 K, and these rates give no reliable activation energy."}, "known_errors": "These calculations missed their check against measurements, in every method. On 31 measured rates of molecules in water, ωB97M-V's barriers are 13 kJ/mol (17%) off on average, which is over a hundredfold in rate. It orders 49 of 53 clearly different pairs of molecules' rates rightly, but its differences are about as far off as the measured ones are large. Against 19 etch rates of Si, Ge and their compounds, each taken as one site's barrier, it's 27 kJ/mol (30%) off, and orders only 16 of 21 clear pairs rightly, so it doesn't predict selectivities. Its 22 activation energies are 30 kJ/mol (51%) too low on average. No molecule tested an oxidation, fluoride's attack on Si, or any bond of Si or Ge but Si–O, and nothing tested HfO₂, ZrO₂, a low-k film or any III–V compound but AlN. For Si–Si and Si–H bonds, ωB97M-V's barriers are 4 kJ/mol (5%) off on average against five etch rates of silicon, in baths with no oxidant. In our own tests, three new searches in place of the one, with an earlier and less thorough way of following them up, moved 102 barriers by 4 kJ/mol (6%) on average, 13 of them by over 10, and by at most 26. Converging and vibrating the structures again in a triple-zeta basis on every atom moved 21 smaller cases' barriers by 1.2 kJ/mol (1.4%) on average, and by at most 4. The forces leave out the grid's response. Adding it, on a finer grid, moved 34 structures' free energies by 0.3 kJ/mol on average (0.4% of a typical barrier), and by at most 3.", "separate_reactants": {"about": "The zero of every level is the cluster alone at 1 mol/L, and the etchant together with its waters at 1 mol/L, each in the continuum. That leaves out the coming together of HF₂⁻ and NH₄⁺ from a dilute bath, whose free energy is +11 kJ/mol by ωB97M-V at 1 mol/L, from three waters round each.", "cluster": {"centre": "Si2", "centre's_charge": 0.78, "centre's_neighbours": [{"atoms": "Si2–Si10", "group": "SiH(Si)(Si), which leaves", "length_ang": 2.346, "bond_order": 0.96, "charge": -0.01}, {"atoms": "Si2–F1", "group": "F", "length_ang": 1.648, "bond_order": 0.6, "charge": -0.59, "hydrogen_bonds_accepted": 0, "angle_from_the_leaving_atom": 109}, {"atoms": "Si2–Si3", "group": "SiH(Si)(Si)", "length_ang": 2.346, "bond_order": 0.96, "charge": -0.01, "angle_from_the_leaving_atom": 111}, {"atoms": "Si2–H12", "group": "H", "length_ang": 1.487, "bond_order": 0.92, "charge": -0.13, "angle_from_the_leaving_atom": 111}], "highest_filled_eV": -9.369, "lowest_empty_eV": 0.244}, "etchant_with_its_waters": {"molecules": "HF₂⁻ + NH₄⁺ + 3 H₂O", "highest_filled_eV": -11.541}}, "mechanism": "associative: the centre takes a new group, and the bond breaks afterwards", "lowest_path_found": [{"point": "the reactants' complex", "molecules": "Si₁₀H₁₅F + F⁻ + HF + NH₄⁺ + 3 H₂O", "free_energy_at_25_C_kJ_per_mol": {"ωB97M-V": 21.6, "PBE0-D3(BJ)": 28.0, "r²SCAN-D4": 20.5, "LC-ωPBE-D3(BJ)": 21.7, "ωB97M-V in C-PCM": 30.2}, "energy_without_thermal_terms_by_ωB97M-V_kJ_per_mol": -44.3, "centre": "Si2", "centre's_charge": 0.77, "centre's_neighbours": [{"atoms": "Si2–Si10", "group": "SiH(Si)(Si), which leaves", "length_ang": 2.345, "bond_order": 0.96, "charge": 0.01}, {"atoms": "Si2–F1", "group": "F", "length_ang": 1.68, "bond_order": 0.54, "charge": -0.62, "hydrogen_bonds_accepted": 0, "angle_from_the_leaving_atom": 102}, {"atoms": "Si2–Si3", "group": "SiH(Si)(Si)", "length_ang": 2.347, "bond_order": 0.96, "charge": 0.01, "angle_from_the_leaving_atom": 112}, {"atoms": "Si2–H18", "group": "H", "length_ang": 1.479, "bond_order": 0.92, "charge": -0.13, "angle_from_the_leaving_atom": 119}]}, {"point": "saddle 1", "what": "Between the two ends of its descents, Si2–F13 forms and H33 moves from F13 to F12.", "unstable_mode_per_cm": "80i", "that_mode_mostly_changes": ["Si2–F13"], "free_energy_at_25_C_kJ_per_mol": {"ωB97M-V": 25.5, "PBE0-D3(BJ)": 37.9, "r²SCAN-D4": 33.5, "LC-ωPBE-D3(BJ)": 30.1, "ωB97M-V in C-PCM": 36.0}, "energy_without_thermal_terms_by_ωB97M-V_kJ_per_mol": -36.8, "centre": "Si2", "centre's_charge": 0.76, "centre's_neighbours": [{"atoms": "Si2–Si10", "group": "SiH(Si)(Si), which leaves", "length_ang": 2.348, "bond_order": 0.96, "charge": 0.0}, {"atoms": "Si2–F1", "group": "F", "length_ang": 1.724, "bond_order": 0.48, "charge": -0.61, "hydrogen_bonds_accepted": 1, "angle_from_the_leaving_atom": 98}, {"atoms": "Si2–Si3", "group": "SiH(Si)(Si)", "length_ang": 2.345, "bond_order": 0.96, "charge": 0.03, "angle_from_the_leaving_atom": 113}, {"atoms": "Si2–F13", "group": "F", "length_ang": 2.217, "bond_order": 0.19, "charge": -0.59, "hydrogen_bonds_accepted": 1, "angle_from_the_leaving_atom": 85}, {"atoms": "Si2–H18", "group": "H", "length_ang": 1.476, "bond_order": 0.93, "charge": -0.13, "angle_from_the_leaving_atom": 121}], "other_changing_bonds": [{"atoms": "F12–H33", "length_ang": 1.091, "bond_order": 0.46}, {"atoms": "F13–H33", "length_ang": 1.198, "bond_order": 0.35}]}, {"point": "intermediate 1", "what": "an adduct", "molecules": "Si₁₀H₁₅F₂⁻ + HF + NH₄⁺ + 3 H₂O", "free_energy_at_25_C_kJ_per_mol": {"ωB97M-V": 12.4, "PBE0-D3(BJ)": 21.6, "r²SCAN-D4": 18.3, "LC-ωPBE-D3(BJ)": 14.6, "ωB97M-V in C-PCM": 22.7}, "energy_without_thermal_terms_by_ωB97M-V_kJ_per_mol": -49.2, "centre": "Si2", "centre's_charge": 0.82, "centre's_neighbours": [{"atoms": "Si2–Si10", "group": "SiH(Si)(Si), which leaves", "length_ang": 2.358, "bond_order": 0.94, "charge": -0.01}, {"atoms": "Si2–F1", "group": "F", "length_ang": 1.819, "bond_order": 0.39, "charge": -0.64, "hydrogen_bonds_accepted": 1, "angle_from_the_leaving_atom": 92}, {"atoms": "Si2–Si3", "group": "SiH(Si)(Si)", "length_ang": 2.354, "bond_order": 0.94, "charge": 0.02, "angle_from_the_leaving_atom": 112}, {"atoms": "Si2–F13", "group": "F", "length_ang": 1.832, "bond_order": 0.38, "charge": -0.64, "hydrogen_bonds_accepted": 1, "angle_from_the_leaving_atom": 91}, {"atoms": "Si2–H18", "group": "H", "length_ang": 1.484, "bond_order": 0.91, "charge": -0.16, "angle_from_the_leaving_atom": 124}]}, {"point": "held point 1", "what": "No lower saddle was found for this part, in which Si2–Si10 breaks. In its place this is the structure relaxed with Si2–Si10 held apart, from which DFT falls to the bonded side when it's let go.", "force_left_on_that_bond_eV_per_ang": 0.12, "free_energy_at_25_C_kJ_per_mol": {"ωB97M-V": 55.4, "PBE0-D3(BJ)": 65.0, "r²SCAN-D4": 58.5, "LC-ωPBE-D3(BJ)": 79.3, "ωB97M-V in C-PCM": 63.0}, "energy_without_thermal_terms_by_ωB97M-V_kJ_per_mol": 5.4, "centre": "Si2", "centre's_charge": 1.31, "centre's_neighbours": [{"atoms": "Si2–Si10", "group": "SiH(Si)(Si), which leaves", "length_ang": 3.816, "bond_order": 0.08, "charge": -0.46}, {"atoms": "Si2–F1", "group": "F", "length_ang": 1.642, "bond_order": 0.6, "charge": -0.58, "hydrogen_bonds_accepted": 1, "angle_from_the_leaving_atom": 168}, {"atoms": "Si2–Si3", "group": "SiH(Si)(Si)", "length_ang": 2.34, "bond_order": 0.95, "charge": -0.04, "angle_from_the_leaving_atom": 83}, {"atoms": "Si2–F13", "group": "F", "length_ang": 1.622, "bond_order": 0.62, "charge": -0.58, "hydrogen_bonds_accepted": 0, "angle_from_the_leaving_atom": 80}, {"atoms": "Si2–H18", "group": "H", "length_ang": 1.472, "bond_order": 0.88, "charge": -0.17, "angle_from_the_leaving_atom": 65}]}, {"point": "intermediate 2", "what": "an intermediate with the bond broken and a new group on the centre", "molecules": "Si₁₀H₁₅F₂⁻ + HF + NH₄⁺ + 3 H₂O", "free_energy_at_25_C_kJ_per_mol": {"ωB97M-V": 53.7, "PBE0-D3(BJ)": 67.9, "r²SCAN-D4": 59.9, "LC-ωPBE-D3(BJ)": 80.3, "ωB97M-V in C-PCM": 63.3}, "energy_without_thermal_terms_by_ωB97M-V_kJ_per_mol": -1.6, "centre": "Si2", "centre's_charge": 1.36, "centre's_neighbours": [{"atoms": "Si2–Si10", "group": "SiH(Si)(Si), which leaves", "length_ang": 5.714, "bond_order": 0, "charge": -0.4}, {"atoms": "Si2–F1", "group": "F", "length_ang": 1.631, "bond_order": 0.62, "charge": -0.59, "hydrogen_bonds_accepted": 0, "angle_from_the_leaving_atom": 161}, {"atoms": "Si2–Si3", "group": "SiH(Si)(Si)", "length_ang": 2.341, "bond_order": 0.94, "charge": -0.04, "angle_from_the_leaving_atom": 52}, {"atoms": "Si2–F12", "group": "F", "length_ang": 1.625, "bond_order": 0.62, "charge": -0.58, "hydrogen_bonds_accepted": 0, "angle_from_the_leaving_atom": 86}, {"atoms": "Si2–H18", "group": "H", "length_ang": 1.475, "bond_order": 0.88, "charge": -0.18, "angle_from_the_leaving_atom": 89}]}, {"point": "saddle 2", "what": "Between the two ends of its descents, Si2–O17 forms and H42 moves from O17 to Si10.", "unstable_mode_per_cm": "646i", "that_mode_mostly_changes": ["Si10–H42", "O17–H42"], "free_energy_at_25_C_kJ_per_mol": {"ωB97M-V": 59.2, "PBE0-D3(BJ)": 67.6, "r²SCAN-D4": 52.4, "LC-ωPBE-D3(BJ)": 78.7, "ωB97M-V in C-PCM": 65.8}, "energy_without_thermal_terms_by_ωB97M-V_kJ_per_mol": 13.2, "centre": "Si2", "centre's_charge": 1.36, "centre's_neighbours": [{"atoms": "Si2–Si10", "group": "SiH(Si)(Si), which leaves", "length_ang": 5.688, "bond_order": 0, "charge": -0.28}, {"atoms": "Si2–F1", "group": "F", "length_ang": 1.631, "bond_order": 0.62, "charge": -0.59, "hydrogen_bonds_accepted": 0, "angle_from_the_leaving_atom": 162}, {"atoms": "Si2–Si3", "group": "SiH(Si)(Si)", "length_ang": 2.34, "bond_order": 0.94, "charge": -0.04, "angle_from_the_leaving_atom": 54}, {"atoms": "Si2–F12", "group": "F", "length_ang": 1.624, "bond_order": 0.62, "charge": -0.58, "hydrogen_bonds_accepted": 0, "angle_from_the_leaving_atom": 88}, {"atoms": "Si2–O17", "group": "OH₃", "length_ang": 2.973, "bond_order": 0.04, "charge": -0.63, "hydrogen_bonds_accepted": 0, "angle_from_the_leaving_atom": 21}, {"atoms": "Si2–H18", "group": "H", "length_ang": 1.475, "bond_order": 0.88, "charge": -0.18, "angle_from_the_leaving_atom": 85}], "other_changing_bonds": [{"atoms": "Si10–H42", "length_ang": 1.934, "bond_order": 0.43}, {"atoms": "O17–H42", "length_ang": 1.164, "bond_order": 0.47}]}, {"point": "the products' complex", "molecules": "Si₁₀H₁₆F₃⁻ + NH₄⁺ + 3 H₂O", "free_energy_at_25_C_kJ_per_mol": {"ωB97M-V": -93.6, "PBE0-D3(BJ)": -62.9, "r²SCAN-D4": -79.3, "LC-ωPBE-D3(BJ)": -74.5, "ωB97M-V in C-PCM": -84.8}, "energy_without_thermal_terms_by_ωB97M-V_kJ_per_mol": -151.9, "centre": "Si2", "centre's_charge": 1.4, "centre's_neighbours": [{"atoms": "Si2–Si10", "group": "SiH₂(Si)(Si), which leaves", "length_ang": 7.04, "bond_order": 0, "charge": 0.2}, {"atoms": "Si2–F1", "group": "F", "length_ang": 1.719, "bond_order": 0.49, "charge": -0.66, "hydrogen_bonds_accepted": 0}, {"atoms": "Si2–Si3", "group": "SiH(Si)(Si)", "length_ang": 2.353, "bond_order": 0.89, "charge": -0.05}, {"atoms": "Si2–F12", "group": "F", "length_ang": 1.652, "bond_order": 0.59, "charge": -0.6, "hydrogen_bonds_accepted": 0}, {"atoms": "Si2–F13", "group": "F", "length_ang": 1.82, "bond_order": 0.39, "charge": -0.62, "hydrogen_bonds_accepted": 2}, {"atoms": "Si2–H18", "group": "H", "length_ang": 1.481, "bond_order": 0.86, "charge": -0.22}]}], "barrier": {"at_25_C_kJ_per_mol": {"ωB97M-V": 59.2, "PBE0-D3(BJ)": 67.9, "r²SCAN-D4": 59.9, "LC-ωPBE-D3(BJ)": 80.3, "ωB97M-V in C-PCM": 65.8}, "range_over_the_methods_kJ_per_mol": 21.1, "that_range_as_percent_of_ωB97M-V's_barrier": 36, "by_ωB97M-V_it_runs": "from the separate reactants to saddle 2", "its_parts_by_ωB97M-V_kJ_per_mol": {"energy_in_a_vacuum": 29.9, "the_continuum": -16.7, "zero_point_energy": -3.9, "thermal_enthalpy": 2.0, "minus_T_times_entropy": 47.8}, "the_same_rise_by_the_structures'_B3LYP-D4_kJ_per_mol": 84.9}, "rates": [{"celsius": 25, "barrier_by_ωB97M-V_kJ_per_mol": 59.2, "log10_of_the_rate_per_second_with_1_mol_per_L_of_etchant_with_its_parts_together": {"ωB97M-V": 2.4, "PBE0-D3(BJ)": 0.9, "r²SCAN-D4": 2.3, "LC-ωPBE-D3(BJ)": -1.3, "ωB97M-V in C-PCM": 1.3}}, {"celsius": 80, "barrier_by_ωB97M-V_kJ_per_mol": 69.2, "log10_of_the_rate_per_second_with_1_mol_per_L_of_etchant_with_its_parts_together": {"ωB97M-V": 2.6, "PBE0-D3(BJ)": 1.4, "r²SCAN-D4": 2.6, "LC-ωPBE-D3(BJ)": -0.5, "ωB97M-V in C-PCM": 1.7}}], "net_reaction": {"about": "That bond's reaction with the neutral reagent, between separate molecules in the continuum with no explicit water, each at 1 mol/L but for water, which is pure. Against eight measured equilibria, ωB97M-V's net reactions are 28 kJ/mol (109%) too favourable for the four in which HF replaces a borate's OH, and 6 (47%) off on average for the rest. Against the NBS tables (Wagman et al., J. Phys. Chem. Ref. Data 11, Suppl. 2, 1982), ωB97M-V in SMD hydrates a lone HF 14 kJ/mol (43%) too weakly, and a water 4 kJ/mol (16%) too strongly, which by itself makes the side with HF too high.", "smiles": "F + F[SiH]1[SiH]2[SiH2][SiH]3[SiH2][SiH]([SiH2]2)[SiH2][SiH]1[SiH2]3 >> F[SiH](F)[SiH]1[SiH2][SiH]2[SiH2][SiH2][SiH2][SiH]([SiH2]2)[SiH2]1", "free_energy_at_25_C_kJ_per_mol": {"ωB97M-V": -91.9, "PBE0-D3(BJ)": -68.1, "r²SCAN-D4": -86.3, "LC-ωPBE-D3(BJ)": -74.9, "CCSD(T)": -82.5, "ωB97M-V in C-PCM": -90.4}, "energy_without_thermal_terms_by_ωB97M-V_kJ_per_mol": -123.2}, "other_saddles_or_held_points": {"about": "These are the structures' own B3LYP-D4 energies, with no thermal terms, above the reactants' complex. None is on the paths above.", "list": [{"between": ["intermediate 2", "an intermediate with the bond broken and a new group on the centre"], "is_a_saddle": false, "energy_kJ_per_mol": 75.0, "changing_bonds_ang": ["Si–F 3.28"]}, {"between": ["the products' complex", "intermediate 1"], "is_a_saddle": true, "energy_kJ_per_mol": 92.2, "changing_bonds_ang": ["Si–H 1.88", "F–H 1.32", "O–H 1.08", "O–H 1.22"]}]}, "starts_in_the_search": 9165, "series": ["A bond on an edge of a ten-atom cage cut from silicon and capped with H, as on a (100) face, in which what changes is the centre's groups", "SiHF–Si on an edge of a ten-atom cage cut from silicon and capped with H, as on a (100) face with each etchant"], "structures_ang": {"the separate cluster": ["F -0.754 -3.280 1.879", "Si 0.058 -1.846 1.924", "Si 1.551 -1.776 0.116", "Si 2.694 0.276 0.204", "Si 1.166 2.051 0.071", "Si -0.038 1.891 -1.937", "Si -1.201 -0.147 -2.011", "Si 0.331 -1.922 -1.885", "Si -2.692 -0.261 -0.201", "Si -1.504 -0.098 1.818", "Si -0.322 1.932 1.881", "H 0.779 -1.851 3.225", "H 2.516 -2.908 0.225", "H 3.473 0.363 1.470", "H 3.652 0.344 -0.934", "H 1.904 3.347 0.119", "H -1.000 3.023 -2.037", "H 0.899 1.978 -3.092", "H -1.965 -0.242 -3.289", "H -0.391 -3.223 -1.938", "H 1.267 -1.865 -3.041", "H -3.677 0.852 -0.287", "H -3.442 -1.546 -0.240", "H -2.432 -0.191 2.981", "H -1.295 3.058 1.814", "H 0.423 2.041 3.166"], "the reactants' complex": ["F -3.419 1.414 -0.289", "Si -1.832 0.915 -0.521", "Si -1.983 -1.374 -0.029", "Si -3.322 -1.522 1.897", "Si -2.306 -0.326 3.648", "Si -0.186 -1.246 4.071", "Si 1.159 -1.086 2.149", "Si 0.086 -2.340 0.483", "Si 1.379 1.203 1.682", "Si -0.710 2.115 1.152", "Si -2.061 1.938 3.068", "F 0.512 0.287 -1.163", "F 2.080 -0.009 -5.169", "N 0.043 -0.934 -3.474", "O 1.308 2.556 -2.244", "O 3.239 1.106 -3.428", "O 3.026 -0.574 -1.341", "H -1.646 1.314 -1.933", "H -2.640 -2.108 -1.151", "H -3.477 -2.946 2.309", "H -4.685 -0.979 1.638", "H -3.147 -0.437 4.877", "H -0.335 -2.673 4.475", "H 0.453 -0.522 5.206", "H 2.498 -1.675 2.449", "H 0.929 -2.544 -0.723", "H -0.170 -3.694 1.060", "H 2.407 1.493 0.653", "H 1.845 1.848 2.946", "H -0.577 3.553 0.772", "H -3.401 2.544 2.830", "H -1.437 2.664 4.210", "H 2.623 0.508 -4.399", "H 0.746 -0.639 -4.182", "H -0.898 -0.702 -3.807", "H 0.232 -0.441 -2.557", "H 0.104 -1.949 -3.336", "H 0.977 1.745 -1.777", "H 1.625 3.142 -1.541", "H 3.301 0.429 -2.697", "H 2.591 1.767 -3.056", "H 2.985 -1.516 -1.564", "H 2.085 -0.305 -1.194"], "saddle 1": ["F -0.707 -1.414 -2.061", "Si -0.545 0.113 -1.277", "Si 1.243 0.962 -2.536", "Si 2.694 -0.845 -2.923", "Si 3.397 -1.745 -0.869", "Si 4.523 -0.074 0.339", "Si 3.088 1.744 0.738", "Si 2.432 2.596 -1.349", "Si 1.288 0.964 2.026", "Si 0.125 -0.678 0.829", "Si 1.574 -2.480 0.419", "F -2.442 2.637 0.820", "F -0.533 2.118 -0.331", "N -3.170 0.597 2.586", "O -4.097 -1.195 0.620", "O -4.622 1.364 -0.493", "O -2.534 -3.010 -0.713", "H -1.931 0.555 -1.523", "H 0.768 1.508 -3.842", "H 3.897 -0.394 -3.679", "H 2.026 -1.899 -3.737", "H 4.328 -2.886 -1.116", "H 5.007 -0.633 1.633", "H 5.716 0.383 -0.427", "H 3.836 2.791 1.496", "H 3.677 2.926 -2.104", "H 1.663 3.860 -1.207", "H 1.855 0.353 3.265", "H 0.397 2.073 2.457", "H -1.038 -1.169 1.624", "H 0.856 -3.579 -0.285", "H 2.092 -3.035 1.702", "H -1.528 2.399 0.274", "H -2.422 0.250 3.195", "H -2.825 1.401 2.024", "H -3.481 -0.159 1.931", "H -3.961 0.899 3.165", "H -3.514 -1.847 0.153", "H -3.886 1.876 -0.108", "H -4.905 -1.681 0.842", "H -4.457 0.448 -0.186", "H -2.003 -3.540 -0.099", "H -1.878 -2.550 -1.273"], "intermediate 1": ["F -0.916 2.349 -0.061", "Si -1.407 0.604 -0.209", "Si -1.492 0.788 -2.555", "Si 0.138 2.330 -3.245", "Si 2.252 1.654 -2.472", "Si 2.734 -0.437 -3.428", "Si 1.123 -2.013 -2.765", "Si -0.978 -1.285 -3.525", "Si 1.194 -2.198 -0.425", "Si 0.703 -0.123 0.552", "Si 2.332 1.416 -0.137", "F -3.168 -0.427 3.461", "F -2.003 -1.126 -0.284", "N -0.921 1.074 4.134", "O -2.430 -2.212 2.080", "O -0.355 3.197 2.405", "O -0.101 -2.985 3.215", "H -2.550 0.898 0.690", "H -2.831 1.240 -3.043", "H 0.203 2.400 -4.734", "H -0.173 3.703 -2.760", "H 3.286 2.638 -2.914", "H 2.750 -0.324 -4.914", "H 4.089 -0.890 -3.002", "H 1.451 -3.333 -3.384", "H -0.916 -1.172 -5.012", "H -2.017 -2.305 -3.210", "H 2.563 -2.652 -0.040", "H 0.246 -3.252 0.030", "H 0.775 -0.266 2.039", "H 2.141 2.736 0.526", "H 3.700 0.943 0.227", "H -2.258 -1.860 1.169", "H -1.775 0.551 3.848", "H -1.053 1.450 5.079", "H -0.720 1.863 3.466", "H -0.122 0.429 4.141", "H 0.532 -2.252 3.153", "H -1.553 -2.516 2.439", "H -0.555 2.934 1.476", "H 0.599 3.371 2.409", "H -2.844 -1.226 2.834", "H 0.329 -3.717 2.745"], "held point 1": ["F -3.598 -0.701 -0.684", "Si -1.988 -0.504 -0.427", "Si -1.175 0.881 -2.128", "Si 0.089 2.709 -1.352", "Si 2.423 2.448 -1.384", "Si 3.057 1.388 -3.378", "Si 2.121 -0.764 -3.407", "Si -0.172 -0.469 -3.771", "Si 2.519 -1.896 -1.387", "Si 1.700 -0.772 0.514", "Si 3.098 1.117 0.426", "F -2.143 0.553 4.299", "F -2.001 0.243 1.014", "N -0.060 1.411 2.728", "O -4.894 -1.397 1.865", "O -2.798 -1.589 3.563", "O -0.601 -2.608 2.408", "H -1.487 -1.876 -0.250", "H -2.434 1.439 -2.708", "H -0.289 3.850 -2.236", "H -0.383 3.052 0.020", "H 3.004 3.826 -1.350", "H 2.616 2.164 -4.573", "H 4.545 1.303 -3.433", "H 2.661 -1.522 -4.577", "H -0.405 0.195 -5.085", "H -0.896 -1.772 -3.797", "H 3.990 -2.184 -1.385", "H 1.874 -3.237 -1.552", "H 2.504 -1.573 1.530", "H 2.936 1.967 1.649", "H 4.576 0.915 0.291", "H -5.414 -2.215 1.821", "H -0.846 1.084 3.335", "H 0.753 1.656 3.304", "H -0.354 2.239 2.196", "H 0.207 0.666 2.054", "H 0.025 -2.915 3.083", "H -4.655 -1.203 0.942", "H -3.539 -1.537 2.901", "H -2.009 -1.981 3.097", "H -2.466 -0.431 3.952", "H -0.090 -1.962 1.872"], "intermediate 2": ["F -1.098 -4.981 -0.287", "Si -0.590 -3.533 -0.843", "Si -1.727 -1.840 0.306", "Si -0.178 -0.569 1.536", "Si -0.943 1.597 2.048", "Si -3.266 1.701 1.745", "Si -3.754 1.428 -0.534", "Si -3.177 -0.756 -1.194", "Si -2.423 2.846 -1.849", "Si -0.193 2.112 -1.634", "Si 0.144 3.008 0.518", "F -1.014 -3.601 -2.410", "F 2.825 -1.308 -1.472", "N 3.650 0.873 0.181", "O 3.236 -2.816 0.846", "O 3.801 -0.697 2.492", "O 0.521 -1.060 -2.029", "H 0.882 -3.608 -0.789", "H -2.593 -2.536 1.304", "H 1.099 -0.488 0.789", "H 0.092 -1.346 2.781", "H -0.613 1.887 3.476", "H -3.769 3.028 2.206", "H -3.957 0.664 2.565", "H -5.223 1.607 -0.747", "H -2.569 -0.736 -2.551", "H -4.389 -1.623 -1.275", "H -2.749 4.263 -1.484", "H -2.942 2.683 -3.245", "H 0.493 3.197 -2.448", "H -0.271 4.421 0.795", "H 1.590 2.963 0.920", "H 1.808 -1.204 -1.737", "H 3.348 0.183 -0.530", "H 2.951 1.623 0.253", "H 3.730 0.380 1.107", "H 4.553 1.278 -0.086", "H 3.036 -2.354 0.006", "H 2.429 -3.310 1.054", "H 3.064 -0.529 3.100", "H 3.551 -1.520 2.002", "H 0.271 -0.076 -1.912", "H 0.364 -1.252 -2.969"], "saddle 2": ["F -0.908 -4.791 1.331", "Si -0.441 -3.451 0.529", "Si -1.708 -1.632 1.281", "Si -0.274 -0.224 2.503", "Si -0.942 2.031 2.536", "Si -3.216 2.170 1.975", "Si -3.512 1.516 -0.258", "Si -2.955 -0.758 -0.510", "Si -2.031 2.680 -1.659", "Si 0.138 1.970 -1.094", "Si 0.390 3.119 0.940", "F -0.778 -3.831 -1.014", "F 3.048 -1.276 -0.462", "N 3.789 0.570 1.222", "O 3.385 -2.400 -2.823", "O 0.733 -2.044 -3.367", "O 0.628 -1.084 -0.920", "H 1.028 -3.426 0.658", "H -2.693 -2.185 2.257", "H 1.105 -0.341 1.961", "H -0.244 -0.776 3.888", "H -0.738 2.556 3.920", "H -3.690 3.573 2.150", "H -4.027 1.313 2.887", "H -4.945 1.695 -0.638", "H -2.216 -0.958 -1.784", "H -4.191 -1.590 -0.585", "H -2.309 4.147 -1.551", "H -2.400 2.302 -3.058", "H 1.006 2.780 -2.031", "H 0.069 4.580 0.947", "H 1.794 3.020 1.456", "H 1.631 -1.167 -0.684", "H 3.495 -0.184 0.522", "H 3.154 1.375 1.164", "H 3.752 0.193 2.176", "H 4.745 0.885 1.025", "H 3.358 -1.957 -1.935", "H 3.994 -1.869 -3.358", "H 1.703 -2.241 -3.298", "H 0.299 -2.908 -3.448", "H 0.421 0.059 -0.989", "H 0.555 -1.443 -1.861"], "the products' complex": ["F 0.517 4.540 2.453", "Si 0.148 3.813 0.940", "Si 0.674 1.654 1.714", "Si 1.599 0.278 0.059", "Si 2.078 -1.890 0.856", "Si 1.433 -2.105 3.103", "Si -0.846 -1.579 3.308", "Si -1.274 0.596 2.491", "Si -2.081 -3.123 2.045", "Si -1.450 -2.945 -0.209", "Si 0.841 -3.403 -0.445", "F 1.333 4.684 0.186", "F -0.241 3.091 -0.684", "N -2.095 1.276 -1.680", "O 1.526 3.109 -2.760", "O -0.871 -0.323 -3.611", "O 1.651 0.659 -3.959", "H -1.200 4.426 0.916", "H 1.608 1.686 2.878", "H 0.622 0.140 -1.051", "H 2.837 0.881 -0.509", "H 3.535 -2.181 0.722", "H 2.246 -1.192 3.954", "H 1.672 -3.498 3.575", "H -1.250 -1.660 4.742", "H -2.266 0.505 1.382", "H -1.903 1.404 3.574", "H -3.539 -2.856 2.194", "H -1.819 -4.512 2.517", "H -2.261 -3.860 -1.062", "H 1.239 -3.277 -1.876", "H 1.098 -4.808 -0.021", "H -1.708 -1.553 -0.663", "H -1.627 0.672 -2.405", "H -1.419 1.964 -1.296", "H -2.435 0.682 -0.915", "H -2.890 1.770 -2.097", "H 0.921 3.117 -1.987", "H 2.381 3.402 -2.409", "H 0.063 -0.008 -3.735", "H -0.787 -1.227 -3.270", "H 1.648 1.533 -3.493", "H 2.293 0.119 -3.473"]}, "run_times": ["search by a learned potential (OrbMol-v2) plus a model of solvation (43 atoms): 1,199 s on 32 vCPUs (Intel Xeon).", "convergence of saddles, with the descents to their ends, by B3LYP-D4 in C-PCM water, in PySCF, 6 runs (43 atoms): 1,263 to 5,378 s each on 32 vCPUs (AMD EPYC, Intel Xeon).", "relaxation of the lowest candidates by B3LYP-D4 in C-PCM water, in PySCF, 5 runs (43 atoms): 887 to 2,342 s each on 32 vCPUs (AMD EPYC, Intel Xeon).", "vibrations by B3LYP-D4 in C-PCM water, in PySCF, 26 runs (26 to 43 atoms): 831 to 3,422 s each on 32 vCPUs (AMD EPYC, Intel Xeon).", "def2-TZVPD single points in PySCF, in four functionals in SMD water, and in ωB97M-V also in C-PCM and a vacuum, 9 runs (43 atoms): 1,217 to 1,734 s each on 16 vCPUs (AMD EPYC).", "search by a learned potential (OrbMol-v2) plus a model of solvation, 3 runs (17 to 28 atoms): 46 to 483 s each on 16 vCPUs (AMD EPYC, Intel Xeon).", "relaxation of the lowest candidates by B3LYP-D4 in C-PCM water, in PySCF, 2 runs (26 to 28 atoms): 101 to 802 s each on 16 vCPUs (Intel Xeon).", "relaxation of the lowest candidates by B3LYP-D4 in C-PCM water, in PySCF, 2 runs (2 to 17 atoms): 12 to 150 s each on 4 vCPUs (AMD EPYC).", "vibrations by B3LYP-D4 in C-PCM water, in PySCF (17 atoms): 161 s on 16 vCPUs (AMD EPYC).", "search by a learned potential (OrbMol-v2) plus a model of solvation (2 atoms): 11 s on 4 vCPUs (AMD EPYC).", "vibrations by B3LYP-D4 in C-PCM water, in PySCF (2 atoms): 7 s on 4 vCPUs (AMD EPYC).", "def2-TZVPD single points in PySCF, in four functionals in SMD water, and in ωB97M-V also in C-PCM and a vacuum, 2 runs (26 to 28 atoms): 558 to 656 s each on 8 vCPUs (AMD EPYC).", "def2-TZVPD single points in PySCF, in four functionals in SMD water, and in ωB97M-V also in C-PCM and a vacuum, 2 runs (2 to 17 atoms): 11 to 171 s each on 4 vCPUs (AMD EPYC)."]}